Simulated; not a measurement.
{"formula": "Ba3Mg2Bi4", "space_group": "C2/m", "property": "electric field gradients and quadrupole couplings", "method": {"name": "r²SCAN+rVV10", "program": "dft", "known_error": "In our tests on 74 crystals, none a known magnet or with a U, 83 quadrupole couplings lay typically 10% from the measured ones, but small ones can be far off, and in four salts with nearly degenerate d orbitals Fe's Mössbauer splittings were mostly 1.6 to 3 times too large."}, "notes": ["The gradients are for atoms at rest. Vzz is the tensor's principal value of largest size. A coupling is the size of eQVzz/h, for the isotope's tabulated quadrupole moment Q (Stone, IAEA, INDC(NDS)-0833, 2021, and for Bi arXiv:2503.19488). A site's number counts its element's sites in the structure's order. The gradients are calculated with harder PAW data than usual, which can change the gradients at elements other than Bi by about a tenth.", "Spin–orbit coupling is left out, which can move the gradients at and beside Bi. In our tests it moved some heavy elements' by next to nothing, and Bi's in Bi₂Se₃ by over half.", "The gradients are those of the magnetic state, whose order, uneven filling of the orbitals or slight distortion can give a site a gradient or an asymmetry that the structure's symmetry forbids. Where it makes a site's atoms differ, the largest is given. An NQR line leaves out the hyperfine field of that order, which would split it.", "The remaining notes are on the crystal's structure and ground state.", "Without spin–orbit coupling, the gap in r²SCAN+rVV10 of a compound of Pb, Bi or Po can be far wider than the real one, as it is in PbTe and Bi₂Te₃.", "With spin–orbit coupling a gap in r²SCAN+rVV10 is usually too narrow, so it needn't be nearer the real one than the gap without.", "r²SCAN+rVV10 can choose the wrong magnetic order, or give one to a crystal that really has none."], "caution": "Some of these results are doubtful; see the notes after them.", "structure": {"cell": {"a": 14.536, "b": 4.835, "c": 10.344, "beta": 117.05}, "sites": [["Ba", "2a", 0, 0, 0], ["Ba", "4i", 0.38, 0, 0.3052], ["Mg", "4i", 0.3062, 0, 0.6411], ["Bi", "4i", 0.0929, 0, 0.3943], ["Bi", "4i", 0.3027, 0, 0.9279]], "relaxed_in": "r²SCAN+rVV10", "starting_structure": "a calculated one from the Alexandria database"}, "values": {"sites": {"Ba1": {"Vzz_1e21_V_per_m2": 3.48, "asymmetry": 0.93, "isotope": "137Ba", "quadrupole_coupling_size_MHz": 19.8, "highest_NQR_line_MHz": 11.3}, "Ba2": {"Vzz_1e21_V_per_m2": -3.82, "asymmetry": 0.71, "isotope": "137Ba", "quadrupole_coupling_size_MHz": 21.8, "highest_NQR_line_MHz": 11.8}, "Mg": {"Vzz_1e21_V_per_m2": -0.37, "asymmetry": 0.49, "isotope": "25Mg", "quadrupole_coupling_size_MHz": 1.79, "highest_NQR_line_MHz": 0.515}, "Bi1": {"Vzz_1e21_V_per_m2": -9.08, "asymmetry": 0.76, "Vzz_axis": "at 89° to its shortest bond (to Mg)", "isotope": "209Bi", "quadrupole_coupling_size_MHz": 92.7, "highest_NQR_line_MHz": 14.7}, "Bi2": {"Vzz_1e21_V_per_m2": -59.4, "asymmetry": 0.39, "Vzz_axis": "at 57° to its shortest bond (to Mg)", "isotope": "209Bi", "quadrupole_coupling_size_MHz": 606, "highest_NQR_line_MHz": 99.8}}}, "ground_state": {"method": "r²SCAN+rVV10", "program": "dft", "energy_above_hull_meV_per_atom": 68, "magnetic_order": "antiferromagnetic"}, "notes_on_the_results": {"notes": ["By Löwdin's projections, Bi1's p orbital along the axis of Vzz holds 1.46 electrons, and the two across it 1.44 each on average; Bi2's p orbital along the axis of Vzz holds 1.42 electrons, and the two across it 1.15 each on average. These counts move charge from anions to cations, so they compare only between sites with like neighbours, and to about 0.03 electron. In our tests such counts followed large changes of a gradient, but not always those of about 10%.", "Where the asymmetry is near 1, Vzz's sign and axis say little.", "The remaining notes are on the crystal's structure and ground state.", "Another structure of this formula, one from OQMD in space group C2/m too but with its atoms arranged differently, lies 63 meV per atom below the crystal.", "Spin–orbit coupling takes the ground state's largest spin moment from 0.22 to 0.13 μB."]}, "run_times": {"this_property": ["r²SCAN+rVV10 single point with electric field gradients (18 atoms, 60 k-points, spin-polarised, 800 eV cutoff): 2.9 min on 16 vCPUs (AMD EPYC).", "r²SCAN+rVV10 single point (18 atoms, 60 k-points, spin-polarised): 51 s on 16 vCPUs (AMD EPYC).", "Together these used 60 vCPU-minutes."]}}